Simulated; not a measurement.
{"formula": "BaCa2Al", "space_group": "P4mm", "property": "plasma frequency and Fermi velocity", "method": {"name": "r²SCAN", "program": "The DFT code and BoltzTraP2 26.3.1", "known_error": "In our tests on 28 metals, its plasma frequencies missed the measured ones by 13% in the median and were mostly too high, most of all in the magnets Fe and FeSn, at 1.7 and 2.6 times the measured."}, "notes": ["BoltzTraP2 interpolated the bands from 135 irreducible k-points. The sums over the Fermi surface are at 300 K, without spin–orbit coupling. The plasma frequency is Drude's, unscreened. All electrons are taken to have one mean free path λ, which isn't calculated. Correlations that make electrons heavier are left out.", "These are the figures of the magnetic order that is given, and can change much with that order."], "caution": "The crystal's structure or ground state is in some doubt; see the notes after the results.", "values": {"plasma_frequency_eV": 2.65, "rms_fermi_velocity_1e5_m_per_s": 3.96, "resistivity_times_mean_free_path_1e-16_ohm_m2": 31.6, "lowest_plasma_frequency_eV": 2.16, "highest_plasma_frequency_eV": 2.86, "resistivity_times_mean_free_path_along_best_axis_1e-16_ohm_m2": 28.7, "resistivity_times_mean_free_path_along_worst_axis_1e-16_ohm_m2": 39.8, "spin_polarisation_of_current_percent": -10}, "structure": {"cell": {"a": 4.003, "c": 9.754}, "sites": [["Ba", "1a", 0, 0, 0], ["Ca", "1a", 0, 0, 0.3824], ["Ca", "1b", 0.5, 0.5, 0.6569], ["Al", "1b", 0.5, 0.5, 0.2281]], "relaxed_in": "r²SCAN", "starting_structure": "a calculated one from the Alexandria database"}, "ground_state": {"method": "r²SCAN", "program": "dft", "energy_above_hull_meV_per_atom": 75, "magnetic_order": "ferromagnetic", "kind_of_order_is_decided_in_this_method": false}, "notes_on_the_results": {"notes": ["The plasma frequency is 2.86 eV in the ab plane and 2.16 along c, with a root mean square of 2.65.", "The resistivity times λ is 28.7 × 10⁻¹⁶ Ω m² in the ab plane and 39.8 along c, with a harmonic mean of 31.6.", "The mean plasma frequency is 1.77 eV for the majority spin and 1.97 eV for the minority spin, which add in squares. In these sums the two spins have 0.38 and 0.29 states per eV and atom, with root-mean-square velocities of 3.52 and 4.47 × 10⁵ m/s. With one relaxation time, the current's spin polarisation is 10%, in favour of the minority spin.", "The remaining notes are on the crystal's structure and ground state.", "The magnetic order is undecided, since a rougher run with opposed spins, which are slight within the atomic spheres, ended near or below parallel spins and wasn't followed up. DFT often gives a metal weak moments that the real one lacks, so this one's may not be real."]}, "run_times": {"this_property": ["r²SCAN single point with band energies, 3 runs (4 atoms, 1,352 k-points, spin-polarised): from 21 s (bands at 135 k-points) to 33 s (bands at 320 k-points) on 16 vCPUs (AMD EPYC), summing to 77 s.", "BoltzTraP2, band interpolation and Boltzmann transport, 2 runs (4 atoms, 7 bands): 5 s (60 irreducible k-points) and 6 s (135 irreducible k-points) on 4 vCPUs (AMD EPYC).", "Together these used 21 vCPU-minutes."]}}